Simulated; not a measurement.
{"formula": "Cu2CdSiSe4", "space_group": "Pmn2_1", "property": "point defect", "of": {"defect": "interstitial H"}, "method": {"name": "HSE06 supercell at one k-point, with the atoms held where r²SCAN left them after a search in PBEsol, and corrected for its size", "program": "VASP 6.6.1, with our DFT code for the band gap and the permittivities, and pydefect 0.10.1 for the correction", "known_error": "Hydrogen's levels were 0.09 eV from measured ones on average in eight semiconductors."}, "notes": ["Charges from +1 to −1 were calculated, in a supercell of 48 atoms whose images lie 9.5 Å apart. There, at one mean-value k-point, away from Γ, VASP relaxed twelve defect structures with PBEsol, and then, with r²SCAN, the best at each charge that the defect held. A relaxation stops, often at its first step in the second functional, once it is predicted to gain under 4 meV more in the first or 8 meV in the second, and that gain is counted. One that runs out of steps may have up to 50 meV left. The size correction (after Kumagai and Oba) uses a static permittivity of 10.0 to 11.0 by axis.", "Only its likeliest places were calculated, so a lower one may have been missed. Only the nearest neighbours are listed, so longer bonds may be left out.", "The remaining notes are on the crystal's structure and ground state.", "r²SCAN puts Cu's and Ag's filled d levels too high, so such a compound's gap is typically 0.6 to 1.1 eV too narrow, and can close."], "structure": {"cell": {"a": 8.016, "b": 6.809, "c": 6.569}, "sites": [["Cu", "4b", 0.2521, 0.1755, 0], ["Cd", "2a", 0, 0.6514, 0.0052], ["Si", "2a", 0, 0.3218, 0.5073], ["Se", "2a", 0, 0.2924, 0.1576], ["Se", "2a", 0, 0.6474, 0.6003], ["Se", "4b", 0.2277, 0.1572, 0.635]], "relaxed_in": "r²SCAN", "starting_structure": "a calculated one from the Materials Project"}, "values": {"host_band_gap_eV": 1.57, "stable_charges": [1, -1], "transition_levels": [{"charges": "+1/-1", "above_valence_band_eV": 0.84, "below_conduction_band_eV": 0.73}]}, "ground_state": {"method": "r²SCAN", "program": "our DFT code", "energy_above_hull_meV_per_atom": 0, "magnetic_order": "none"}, "notes_on_the_results": {"notes": ["VASP then ran HSE06 on three of the defect's structures and on the perfect cell, with the atoms held. Those are the states that were stable in r²SCAN or might become so, and the hybrid hasn't tested any other charge. The valence-band top is the perfect cell's highest level, moved by r²SCAN's step from its k-point to the true top, and the gap of 1.6 eV is HSE06's by our DFT code.", "As the Fermi level rises through the gap, the defect's charge goes from +1 to −1. (+1/−1) lies 0.84 eV above the valence-band top and 0.73 eV below the conduction-band bottom. It takes more than one electron at once (negative U), and there the charge 0 lies 0.71 eV higher by a hydrogen-like estimate.", "Counting from the valence-band top, the study from r²SCAN's energies, in the same gap, has (+1/−1) at 0.78 eV.", "At a charge of +1, it has 1 Se at 1.54 Å and 1 Cu at 1.84 Å. At a charge of −1, it has 1 Si at 1.48 Å."]}, "run_times": {"this_property": ["Our DFT code, r²SCAN single point (16 atoms, 36 k-points): 22 s on 4 vCPUs (AMD EPYC).", "Our DFT code, HSE06 single point with band energies (16 atoms, 54 k-points, bands at 1 k-point): 3.5 min on 16 vCPUs (AMD EPYC).", "Our DFT code, r²SCAN single point with band energies (16 atoms, 54 k-points, bands at 4 k-points): 33 s on 4 vCPUs (AMD EPYC).", "Our DFT code, r²SCAN DFPT Γ-point phonons, permittivity and Born charges with their ground state (16 atoms, 120 k-points, further k-points of its own for the field's response): 5.0 min on 16 vCPUs (AMD EPYC).", "pydefect, finite-size charge corrections, 14 runs: 2 to 3 s each on 4 vCPUs, summing to 29 s.", "Its runs, timed or not, include those on the perfect crystal, and the semilocal search for the defect's structures."]}}